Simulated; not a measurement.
{"formula": "LuPtAs", "space_group": "P6_3/mmc", "property": "orbital make-up of the electronic states", "method": {"name": "r²SCAN, with Löwdin's projections of the states", "program": "our DFT code", "known_error": "In our tests on 61 crystals, our DFT code and VASP agreed within 0.05 eV on a centre and 1 point on a share nine times in ten, but another choice of orbitals often changes a share by 10 to 60% of itself, and typically moves a centre by 0.1 eV, or by 0.3 for an early metal's d and 0.7 for a metal's p."}, "notes": ["Our DFT code projects the states on free atoms' orbitals, made orthogonal by Löwdin's method, and our own script averages over energy, so counts and shares are approximate.", "A shell's centre is the mean energy of the middle 80% of its filled states, over all its element's atoms, and its marks are the means around their 10% and 90% points. Its count includes its share of the bonds, so a formally empty shell has one too.", "Energies are from the Fermi level, and states are counted down to −12 eV, or −17 for Lu 5d, As 4s and As 4p. A shell may have gaps between its marks, so its centre is a mean and needn't be a level. Weight in a distant band can pull a mark far out, and the centre too.", "Densities of states are of both spins, and are converged to about 5%, except beside narrow peaks and in dips. Those at the Fermi level are averaged over about 0.1 eV, so beside a steep edge they take in its tail.", "The rest of the states lies in shells that aren't named, such as most elements' outer s, or in no orbital, as between the atoms. Most metals' empty p shells aren't projected on, so their neighbours' counts and shares take in part of that weight.", "The d shell of Lu is wide enough to take in part of the neighbours' states, so its weight in the filled states and at the Fermi level can be too high.", "r²SCAN puts Lu's filled 4f levels too high, so their centre is too shallow.", "These states are calculated without spin–orbit coupling, which would split Lu 4f and Pt 5d."], "structure": {"cell": {"a": 4.236, "c": 14.876}, "sites": [["Lu", "2a", 0, 0, 0], ["Lu", "2b", 0, 0, 0.25], ["Pt", "4f", "1/3", "2/3", 0.1382], ["As", "4f", "1/3", "2/3", 0.614]], "relaxed_in": "r²SCAN", "starting_structure": "a calculated one from the Materials Project"}, "values": {"filled_shells": {"Lu 5d": {"electrons_per_atom": 2.1, "centre_eV": -3.51, "lower_mark_eV": null, "upper_mark_eV": -0.7}, "Lu 4f": {"electrons_per_atom": 14.0, "centre_eV": -5.39, "lower_mark_eV": -5.6, "upper_mark_eV": -5.1}, "Pt 5d": {"electrons_per_atom": 8.9, "centre_eV": -3.84, "lower_mark_eV": -5.8, "upper_mark_eV": -1.8}, "As 4s": {"electrons_per_atom": 1.5, "centre_eV": -12.1, "lower_mark_eV": -12.8, "upper_mark_eV": -6.5}, "As 4p": {"electrons_per_atom": 3.8, "centre_eV": -4.13, "lower_mark_eV": -6.7, "upper_mark_eV": -1.0}}, "states_at_the_fermi_level_per_eV_per_atom": 0.2, "mean_states_per_eV_per_atom_in_ranges_from_the_fermi_level": {"−1.5 to 0 eV": 0.5, "−0.3 to 0 eV": 0.21, "0 to 0.3 eV": 0.2, "0 to 1.5 eV": 0.28}, "shares_at_the_fermi_level_percent": {"Lu 5d": 45, "As 4p": 18, "Pt 5d": 16, "As 4s": 2, "the rest": 18}, "states_at_the_fermi_level_per_eV_per_atom_of_its_element": {"Lu 5d": 0.27, "Lu 4f": 0.001, "Pt 5d": 0.099, "As 4s": 0.011, "As 4p": 0.11}}, "ground_state": {"method": "r²SCAN", "program": "our DFT code", "energy_above_hull_meV_per_atom": 54, "magnetic_order": "none"}, "notes_on_the_results": {"notes": ["Part of Lu 5d lies far down, among the s bands, which pull its lower mark down to −9.7 eV, so that isn't given as a value.", "Within 1.5 eV of the Fermi level the density of states, per eV and atom and averaged over about 0.1 eV, is highest (0.77) at −1.20 eV. Within 1.5 eV of the Fermi level it is lowest (0.18) at +1.20 eV."]}, "run_times": {"this_property": ["Our DFT code, r²SCAN single point with density of states (12 atoms, 300 k-points, 1,620-point k-mesh for the density of states): 26 s on 16 vCPUs (AMD EPYC)."]}}